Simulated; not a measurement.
{"formula": "RbKCuBr4", "space_group": "P2_1/m", "property": "relaxed structure and formation energy", "method": {"name": "r²SCAN+rVV10", "program": "dft"}, "notes": ["A learned potential took the relaxation's first steps, and DFT finished it. No distortion of lower symmetry was looked for, except any that an order of spins or orbitals brings, so the crystal may be unstable against one.", "The hull is built from a list of measured and predicted phases of these elements, in the same method. Most of those were relaxed by a learned potential and then loosely by DFT, which in a few left the potential's cell as it was.", "In our tests the cohesive energies of 22 transition metals missed by 0.4 eV per atom on average, and a compound carries its elements' errors in proportion.", "A label such as Br1 counts that element's sites, in the structure's order.", "The formation energy is relative to bcc Rb, bcc K, fcc Cu and solid Br₂.", "Our list of phases has no other structure of this formula, so none was compared.", "Its gap is called direct or indirect in the zone of the magnetic cell, which is twice as large as the crystal's primitive cell and folds its bands.", "Without a U, the gap in r²SCAN+rVV10 of a compound with moments on an open d shell can be several times too narrow.", "r²SCAN+rVV10 can choose the wrong magnetic order, or give one to a crystal that really has none."], "structure": {"cell": {"a": 7.187, "b": 6.85, "c": 9.524, "beta": 108.94}, "sites": [["Rb", "2e", 0.1992, 0.25, 0.416], ["K", "2e", 0.2735, 0.25, 0.9539], ["Cu", "2e", 0.7036, 0.25, 0.7955], ["Br", "2e", 0.8816, 0.25, 0.0593], ["Br", "2e", 0.9146, 0.25, 0.6431], ["Br", "4f", 0.4741, 0.5058, 0.7351]], "relaxed_in": "r²SCAN+rVV10", "before_relaxation": {"source": "a calculated one from the Alexandria database", "space_group": "P2_1/m", "cell": {"a": 7.643, "b": 6.91, "c": 9.705, "beta": 107.89}, "sites": [["Rb", "2e", 0.2099, 0.25, 0.4263], ["K", "2e", 0.2564, 0.25, 0.9442], ["Cu", "2e", 0.7148, 0.25, 0.8043], ["Br", "2e", 0.8837, 0.25, 0.0603], ["Br", "2e", 0.9056, 0.25, 0.6425], ["Br", "4f", 0.4946, 0.5089, 0.746]]}}, "values": {"formation_energy_eV_per_atom": -1.302, "energy_above_hull_meV_per_atom": 28, "cohesive_energy_eV_per_atom": 2.99, "band_gap_eV": 0.36, "gap_is_direct": false, "least_direct_gap_eV": 0.37, "density_g_per_cm3": 3.8, "volume_Å3_per_atom": 31.68, "magnetic_order": "antiferromagnetic", "kind_of_order_is_decided_in_this_method": true, "net_moment_μB_per_formula_unit": 0.0, "dimensions_of_bonding": 3, "is_polar": false, "nearest_neighbours_Å": {"Cu–Br": 2.35, "K–Br": 3.23, "Rb–Br": 3.42}, "neighbours": {"Rb": "8 Br at 3.42 to 3.55 Å", "K": "8 Br at 3.23 to 3.59 Å [1 more Br at 4.15 Å]", "Cu": "4 Br (2 at 2.35 and 2 at 2.42 Å) [CuBr₄ tetrahedron, angles 97 to 114°]", "Br1": "1 Cu at 2.42 Å, 3 K (1 at 3.28 and 2 at 3.59 Å) and 1 Rb at 3.42 Å", "Br2": "1 Cu at 2.42 Å, 1 K at 3.23 Å and 3 Rb (1 at 3.43 and 2 at 3.52 Å)", "Br3": "1 Cu at 2.35 Å, 2 K at 3.37 and 3.38 Å and 2 Rb at 3.51 and 3.55 Å"}, "shortest_distances_of_other_pairs_Å": {"K–Cu": 3.86}, "lowest_mixture_of_other_formulas": [{"formula": "RbCuBr3", "space_group": "I4/mcm", "share_of_atoms": 0.714, "formation_energy_eV_per_atom": -1.071, "structure_is_from": "OQMD"}, {"formula": "KBr", "space_group": "Fm-3m", "share_of_atoms": 0.286, "formation_energy_eV_per_atom": -1.979, "structure_is_from": "the Materials Project"}], "energy_above_that_mixture_meV_per_atom": 28}, "notes_on_the_results": {"on_the_method": {"known_error": "On compounds with a large volume per atom in our tests, it missed measured formation enthalpies by 0.06 eV per atom and volumes by 1.7% on average. Its competing phases and elements may have used any of our builds. Put on one zero, their energies agreed within 0.13 meV per atom in nine of ten, but about one magnetic run in fifty ended in another state."}}, "run_times": {"relaxation_and_ground_state": ["The learned potential PET-MAD, first guess at the structure, which DFT may not use (14 atoms): 14 s on 4 vCPUs (Intel Xeon).", "r²SCAN+rVV10 single point (14 atoms, 24 k-points, spin-polarised): 17 s on 4 vCPUs (Intel Xeon).", "r²SCAN+rVV10 single point, 16 runs: from 7 s (14 atoms, 72 k-points, light settings) to 39 s (28 atoms, 50 k-points, spin-polarised) on 16 vCPUs (Intel Xeon), summing to 5.1 min.", "r²SCAN+rVV10 relaxation, 2 runs (spin-polarised): 46 s (14 atoms, 80 k-points, 8 steps) and 57 s (28 atoms, 24 k-points, 6 steps) on 16 vCPUs (Intel Xeon).", "r²SCAN+rVV10 single point with band energies, 2 runs (28 atoms, 50 k-points, spin-polarised): 2.1 min (bands at 101 k-points) and 2.5 min (bands at 138 k-points) on 16 vCPUs (Intel Xeon).", "Together these used 3.1 vCPU-hours."]}}